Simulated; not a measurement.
{"material": "amorphous C₈₄Si₁₆ at 2.122 g/cm³", "family": "covalent amorphous films", "design": {"base": "C", "second": "Si", "second_percent": 16, "third": null, "third_percent": 0, "fourth": null, "fourth_percent": 0, "packing": 70}, "method": "VASP, version 6.6.1. Learned potentials (NEP89, and with Si also a NEP fitted to PBEsol) cool six melts of 100 to 155 atoms at the design's density, with springs that keep H₂, N₂ and O₂ from forming, and with Si also keep O from bonding to C or H. Each melt is cooled at four rates, and PET-MAD anneals the lowest in energy of those with no crystallites or stacked layers, so a design can end amorphous only because it was cooled faster. r²SCAN+rVV10 (PAW, one k-point) relaxes each glass's atoms at 0 K, and gives its stresses under strains of 1.5%, in which the potential proposes how the ions follow. Directions in which it slides are pinned, which can raise a modulus and lower κ, and a cell over 1.6 times as stiff as the median is left out. On four cells, r²SCAN gives the spectrum of independent electrons, whose empty bands are raised by HSE06's shift, and a finite field gives ε∞ and the Born charges, for κ. Where those miss their sum rule by over 0.015 e an atom the field is run again, and one that stays over 0.1 is left out. The index is from that ε∞, with the spectrum's dispersion. A cell has no ε∞ where its r²SCAN gap at the field's one k-point is under 0.25 eV, or where ε∞ differs by over 1.4 times between axes, is over 20, or lies far above its own spectrum's sum. Each cell's numbers of atoms are rounded so that it has an even number of electrons. The random starts are fixed, so a design always gives the same cells, and designs a point or two apart often share some.", "check_against_measurements": {"summary": "Against measurements on deposited films, at their measured densities, this method's mean error, and its root-mean-square error in a change, were: Young's modulus 15% high and 31% (9 cases, and 4 with no value); index 31% high and 76% (10 cases, and 7 with no value); dielectric constant κ 4% low and 23% (13 cases, and 1 with no value). Over amorphous materials of all sorts, they were 1% high and 2% for 50 bond lengths, and 1% high and 13% for 53 coordination numbers. The index did no better than predicting no change. No formation energy or thermal conductivity was compared.", "properties": {"Young's modulus": {"bar": "missed, with an error in a change of 31%, against a bar of 22% and 143% for predicting no change", "least_change_taken_as_resolved": "37%"}, "dielectric constant κ": {"bar": "missed, with an error in a change of 23%, against a bar of 15% and 40% for predicting no change", "least_change_taken_as_resolved": "27%"}, "mean bond length": {"bar": "missed, with an error in a change of 2.7% among films, against a bar of 2% and 22% for predicting no change", "least_change_taken_as_resolved": "4%"}, "mean coordination number": {"bar": "missed, with an error in a change of 13% (15% among films), against a bar of 10% and 69% for predicting no change", "least_change_taken_as_resolved": "17%"}}, "failed": {"refractive index": "an error in a change of 76%, against a bar of 3.5% and 18% for predicting no change"}}, "no_result": "Too few cells gave a relaxed glass. 4 of the 6 melts ended with crystallites or stacked layers, and are left out. Cell 3 gave no response to a field. Its gap in r²SCAN is under 0.25 eV, which is too narrow for a finite field. Cell 4 gave no response to a field. Its gap in r²SCAN is under 0.25 eV, which is too narrow for a finite field.", "run_times": ["melt and quenches on learned NEPs in LAMMPS, and an anneal on PET-MAD-S 1.6, 6 runs (100 atoms): 2,550 to 3,544 s each on 4 vCPUs (Intel Xeon).", "r²SCAN+rVV10 relaxation in VASP, 2 runs (100 atoms): 465 to 552 s each on 16 vCPUs (AMD EPYC, Intel Xeon).", "a step, with no result, 2 runs: 65 to 70 s each on 16 vCPUs (AMD EPYC, Intel Xeon).", "r²SCAN+rVV10 elastic constants in VASP, 2 runs (100 atoms): 957 to 961 s each on 16 vCPUs (AMD EPYC).", "HSE06 levels in VASP, 2 runs (100 atoms): 89 to 91 s each on 16 vCPUs (AMD EPYC, Intel Xeon).", "r²SCAN optical spectrum in VASP, 2 runs (100 atoms): 354 to 411 s each on 16 vCPUs (Intel Xeon)."]}